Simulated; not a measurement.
{"formula": "Y2ZnGa9", "space_group": "P4/mmm", "property": "plasma frequency and Fermi velocity", "method": {"name": "r²SCAN", "program": "The DFT code and BoltzTraP2 26.3.1", "known_error": "In our tests on 28 metals, its plasma frequencies missed the measured ones by 13% in the median and were mostly too high, most of all in the magnets Fe and FeSn, at 1.7 and 2.6 times the measured."}, "notes": ["BoltzTraP2 interpolated the bands from 10890 irreducible k-points. The sums over the Fermi surface are at 300 K, without spin–orbit coupling. The plasma frequency is Drude's, unscreened. All electrons are taken to have one mean free path λ, which isn't calculated. Correlations that make electrons heavier are left out."], "structure": {"cell": {"a": 4.246, "c": 12.315}, "sites": [["Y", "2g", 0, 0, 0.3232], ["Zn", "1a", 0, 0, 0], ["Ga", "1c", 0.5, 0.5, 0], ["Ga", "2e", 0, 0.5, 0.5], ["Ga", "2h", 0.5, 0.5, 0.3465], ["Ga", "4i", 0, 0.5, 0.1441]], "relaxed_in": "r²SCAN", "starting_structure": "a calculated one from the Alexandria database"}, "values": {"plasma_frequency_eV": 5.25, "rms_fermi_velocity_1e5_m_per_s": 8.41, "resistivity_times_mean_free_path_1e-16_ohm_m2": 16.3, "lowest_plasma_frequency_eV": 4.33, "highest_plasma_frequency_eV": 5.65, "resistivity_times_mean_free_path_along_best_axis_1e-16_ohm_m2": 14.7, "resistivity_times_mean_free_path_along_worst_axis_1e-16_ohm_m2": 20.8}, "ground_state": {"method": "r²SCAN", "program": "dft", "energy_above_hull_meV_per_atom": 110, "magnetic_order": "none"}, "notes_on_the_results": {"notes": ["The plasma frequency is 5.65 eV in the ab plane and 4.33 along c, with a root mean square of 5.25. On their own k-mesh, these sums have 0.28 states per eV and atom at the Fermi level.", "The resistivity times λ is 14.7 × 10⁻¹⁶ Ω m² in the ab plane and 20.8 along c, with a harmonic mean of 16.3."]}, "run_times": {"this_property": ["r²SCAN single point with band energies (12 atoms, 196 k-points, bands at 45 k-points): 11 s on 4 vCPUs (AMD EPYC).", "r²SCAN single point with band energies, 18 runs (12 atoms, 196 k-points): from 6 s (bands at 105 k-points) to 85 s (bands at 1,815 k-points) on 16 vCPUs, summing to 8.0 min.", "BoltzTraP2, band interpolation and Boltzmann transport, 5 runs (12 atoms, 7 bands): from 5 s (45 irreducible k-points) to 26 s (1,496 irreducible k-points) on 4 vCPUs (AMD EPYC), summing to 66 s.", "BoltzTraP2, band interpolation and Boltzmann transport, 2 runs (12 atoms, 7 bands): 76 s (4,048 irreducible k-points) and 9.1 min (10,890 irreducible k-points) on 32 vCPUs.", "Together these used 7.8 vCPU-hours."]}}